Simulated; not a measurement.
{"formula": "CoScTe", "space_group": "F-43m", "property": "elastic stiffness", "method": {"name": "r²SCAN, from the stresses under strains of about 1% with the atoms relaxed, at 0 K", "program": "dft", "known_error": "In our tests of r²SCAN on semiconductors and insulators without moments, the bulk modulus was typically 6% from the measured one (167 crystals), and the shear modulus 4%, mostly too high (57)."}, "notes": ["The constants are the independent ones, in Voigt's notation.", "The first three moduli are a polycrystal's, as Hill's means of Reuss's and Voigt's bounds, and they give the sound speeds and the Debye temperature. The hydrostatic bulk modulus is a single crystal's, in the limit of zero pressure. The minimum conductivity is Cahill's estimate of what vibrations alone would carry in the same solid fully disordered, at high temperature, and isn't the crystal's.", "An elastically stable crystal can still have unstable vibrations.", "The values leave out spin–orbit coupling.", "The remaining notes are on the crystal's structure and ground state.", "r²SCAN puts the magnetic metals Cr, Fe and Co too low in energy beside many of their compounds, so this crystal's energy above the hull may be too high."], "caution": "The crystal's structure or ground state is in some doubt; see the notes after the results.", "values": {"bulk_modulus_GPa": 121, "shear_modulus_GPa": 74.1, "young_modulus_GPa": 184, "poisson_ratio": 0.25, "elastically_stable": true, "elastic_constants_GPa": {"C11": 241, "C12": 60.4, "C44": 64.7}, "density_g_per_cm3": 7.05, "hydrostatic_bulk_modulus_GPa": 121, "bulk_modulus_bounds_GPa": [121, 121], "shear_modulus_bounds_GPa": [73.1, 75.0], "universal_anisotropy_index": 0.13, "bulk_over_shear_modulus": 1.63, "young_moduli_along_x_y_z_GPa": [217, 217, 217], "linear_compressibilities_along_x_y_z_per_TPa": [2.76, 2.76, 2.76], "longitudinal_sound_speed_km_per_s": 5.58, "transverse_sound_speed_km_per_s": 3.24, "mean_sound_speed_km_per_s": 3.6, "debye_temperature_K": 407, "minimum_lattice_thermal_conductivity_W_per_m_K": 0.97}, "structure": {"cell": {"a": 6.019}, "sites": [["Co", "4a", 0, 0, 0], ["Sc", "4c", 0.25, 0.25, 0.25], ["Te", "4d", 0.75, 0.75, 0.75]], "relaxed_in": "r²SCAN", "starting_structure": "a calculated one from the Materials Project"}, "ground_state": {"method": "r²SCAN", "program": "dft", "energy_above_hull_meV_per_atom": 148, "magnetic_order": "none"}, "notes_on_the_results": {"notes": ["The remaining notes are on the crystal's structure and ground state.", "Without spin–orbit coupling, a narrow gap in r²SCAN of a compound of Sb, Te, Hg or Tl can be too wide as well as too narrow."]}, "run_times": {"this_property": ["r²SCAN relaxation in a fixed cell for the elastic constants, 2 runs (3 atoms, 7×7×7 k-mesh, 3 steps): 11 to 26 s each on 4 vCPUs (AMD EPYC)."]}}